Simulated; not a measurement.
{"material": "amorphous As₂S₃", "nominal_atomic_percent": {"As": 40.0, "S": 60.0}, "how_its_cells_were_made": "A learned potential (a NEP) cooled 6 melts of about 100 atoms (starting temperature 1200 K) at 0.7 K/ps, under 0.3 GPa, and another, PET-MAD, annealed them. VASP, in r²SCAN+rVV10 without spin, then relaxed each glass's atoms and volume at 0 K. The melts were cooled under a load, which was chosen to bring six trial glasses near their measured densities. So fast a quench leaves more disorder than a real glass has, and the composition may really crystallise or unmix.", "cell": "Number 3 of 6. One cell's values scatter about the glass's.", "atoms_in_the_cell": {"As": 40, "S": 60}, "structure": {"method": "A learned potential's quench, last relaxed in r²SCAN+rVV10 by our DFT code.", "cubic_cell_side_angstrom": 13.925, "positions_angstrom": {"As": [[3.07, 13.84, 9.32], [1.83, 10.16, 7.65], [9.43, 5.06, 12.75], [7.55, 7.49, 4.88], [4.38, 10.51, 12.94], [7.37, 10.59, 2.24], [8.13, 4.64, 1.99], [10.55, 9.09, 3.48], [5.26, 5.83, 1.4], [8.7, 10.96, 12.43], [5.91, 13.5, 3.75], [4.06, 8.05, 8.27], [2.21, 2.68, 12.24], [0.62, 7.67, 2.1], [1.71, 10.99, 0.74], [5.09, 1.34, 11.64], [13.55, 12.15, 4.15], [11.54, 9.01, 11.62], [11.39, 5.56, 6.74], [3.11, 5.09, 10.04], [7.97, 6.3, 7.81], [12.55, 12.83, 7.14], [7.52, 1.63, 9.33], [2.39, 10.87, 4.42], [1.33, 2.4, 3.98], [10.97, 13.6, 2.35], [11.77, 7.48, 0.61], [12.6, 2.64, 6.42], [10.83, 2.47, 10.67], [10.38, 13.32, 6.04], [4.17, 9.06, 2.19], [3.87, 2.3, 4.2], [6.38, 6.09, 10.9], [0.62, 0.49, 0.48], [12.69, 9.24, 8.63], [10.38, 2.19, 0.29], [7.78, 8.81, 10.23], [0.92, 4.35, 1.2], [13.42, 13.2, 10.44], [6.37, 1.83, 6.35]], "S": [[2.7, 8.44, 6.39], [1.66, 4.58, 3.33], [13.59, 9.42, 10.71], [0.4, 12.46, 13.41], [5.63, 10.16, 3.6], [9.78, 7.19, 4.46], [8.89, 10.59, 3.96], [3.61, 13.52, 11.51], [7.98, 3.62, 13.79], [2.29, 9.73, 12.82], [7.14, 0.36, 11.13], [4.63, 5.13, 11.84], [10.23, 1.0, 12.37], [7.41, 6.68, 1.34], [6.08, 4.09, 2.69], [9.81, 1.27, 9.08], [4.25, 1.02, 6.03], [3.68, 10.17, 8.98], [11.76, 12.3, 9.17], [9.24, 4.13, 10.71], [11.4, 0.61, 4.35], [4.4, 7.0, 3.13], [12.47, 4.1, 8.15], [5.39, 8.82, 0.32], [6.09, 5.41, 8.76], [11.37, 4.12, 13.55], [0.13, 1.82, 12.64], [10.92, 11.19, 12.1], [2.3, 12.0, 6.36], [1.63, 1.73, 9.41], [0.26, 10.0, 4.45], [3.8, 11.92, 0.73], [2.78, 3.26, 0.48], [1.69, 12.7, 3.19], [12.42, 1.26, 1.39], [13.63, 1.1, 9.06], [2.61, 7.26, 9.92], [7.39, 5.39, 5.8], [12.25, 11.76, 2.34], [12.57, 6.57, 2.56], [7.06, 0.13, 7.66], [4.39, 0.78, 2.56], [1.36, 12.19, 9.68], [0.97, 2.86, 6.13], [9.98, 8.67, 1.3], [11.57, 4.11, 5.01], [7.69, 11.06, 10.35], [1.48, 6.4, 0.42], [4.56, 2.12, 9.64], [1.34, 4.61, 11.4], [8.61, 8.67, 12.37], [13.37, 9.1, 0.74], [10.68, 8.55, 9.58], [5.61, 8.29, 10.75], [7.35, 1.25, 4.36], [11.34, 11.29, 5.98], [7.48, 8.39, 7.01], [13.17, 6.93, 6.27], [13.67, 7.23, 8.24], [7.11, 12.85, 1.93]]}}, "density": {"method": "The volume that VASP's r²SCAN+rVV10 gave after the learned potential's quench.", "known_error": "It was about 4% under the measured density in 32 chalcogenide glasses and films.", "g_per_cm3": 3.03}, "thermal_conductivity": {"method": "Calculated by the harmonic theory of Allen and Feldman, in r²SCAN+rVV10 without spin, by our plane-wave PAW DFT code. That relaxed the cell's atoms again at its volume, to 0.003 eV/Å, and found its force constants by perturbation theory, at 300 eV and Γ. They were interpolated to 4×4×4 wavevectors, with the long-ranged forces of the Born charges. A mode's diffusivity sums its couplings to the others by the heat flux, and we gave that sum's delta function a Gaussian's standard deviation of 0.57 meV, which is four spacings of the lower half of the modes. The modes have Bose–Einstein statistics, and the structure is frozen at every temperature. Anharmonicity, the long free paths of sound waves, any electrons' heat and a film's interfaces are left out.", "known_error": "It usually reads low, and it failed its check on changes. For about 35 chalcogenide glasses and films at room temperature, it gave a median of about 0.75 of the measured value, and 0.6 to 1.15 for eight in ten. Most bulk selenides read about 0.7, as did Ge₂Sb₂Te₅, the best-measured film, while one laboratory's films and two Te-rich glasses mostly read high. It followed the changes among bulk Ge–Ga–Se glasses, but among like tellurides it did worse than assuming none. Other temperatures are unchecked, and many such glasses soften or crystallise below 600 K.", "cautions": ["Some of these results are doubtful; see the notes after them."], "at_300_k_w_per_m_k": 0.197, "along_x_y_and_z_at_300_k_w_per_m_k": [0.21, 0.194, 0.187], "by_temperature_w_per_m_k": {"100 K": 0.158, "150 K": 0.177, "200 K": 0.188, "250 K": 0.194, "300 K": 0.197, "400 K": 0.201, "500 K": 0.203, "600 K": 0.204}, "notes_on_the_results": {"cautions": ["In this cell, some interpolated modes away from Γ are imaginary, and are left out."]}}, "dielectric_response": {"method": "Perturbation theory in r²SCAN+rVV10 by our DFT code, on one shifted k-point, with the ions' part from the harmonic modes at Γ. One soft mode can dominate that part in a cell.", "known_error": "These weren't checked against measurements, and defect levels in a quenched cell's gap can inflate them. In 99 chalcogenide cells the electronic constant was a median 6% above that of a method in VASP, and the static one 9%.", "electronic_dielectric_constant": 6.2, "static_dielectric_constant": 11.1, "mean_born_charges_e": {"As": 2.0, "S": -1.33}}, "run_times": ["r²SCAN+rVV10 relaxation, perturbation theory with a field and Allen–Feldman sums in our DFT code (100 atoms): 650 s on 16 vCPUs (AMD EPYC)."]}